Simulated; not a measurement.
{"property": "adsorption energy", "adsorbate": "MeOH", "adsorbate_name": "methanol", "adsorbate_formula": "CH4O", "surface": "bare rutile GeO₂(110)", "series": ["Adsorption of water and the alcohols, ROH, on bare rutile GeO₂(110), changing the group R", "Adsorption of MeOH on the bare (110) faces of rutile oxides, changing the metal"], "definition": "The energy of the slab with one adsorbate, less those of the relaxed clean slab and the free adsorbate, so that a negative one means binding. It has no zero-point, thermal or spin–orbit term.", "method": "Plane-wave PAW DFT, with a dipole correction and Gaussian smearing of 0.01 eV, extrapolated to none. r²SCAN+rVV10 relaxed the slabs at a cutoff of 570 eV with the Γ point. rev-vdW-DF2, RPBE-D3, HSE06-D3 and ωB97M-V are self-consistent single points on those structures, at 510 eV (570 for ωB97M-V). D3 is the dftd3 library's, with zero damping for RPBE and Becke–Johnson damping for HSE06. The free adsorbate is in a box, at Γ. The DFT code's cutoffs are the middle of a smooth edge, and its single points have its search for lower electronic states. The slab's runs have no spin, and that with the adsorbate was tested for a magnetic state.", "slab": "The slab was cut from the bulk crystal, with 4 trilayers, of which the lowest 2 are held. Its back is bare and relaxed. Its cell has 96 O and 48 Ge, and one adsorbate on one side, which is 0.93 per nm².", "search": "The learned potential PET-MAD with D3 proposed poses from 80 starts and 48 further moves. DFT took a few steps in 4 trials, and went on to relax 2. The search was for the whole molecule, and didn't look for its reactions, whose products may lie much lower. Starts were put in contact, so a barrier may lie between the gas and a structure here.", "known_errors": "Against 25 measured energies of small molecules on bare MgO, TiO₂ and ZnO, r²SCAN+rVV10 passed our check. It missed them by 0.12 eV on average (20% of their mean), always binding too strongly, and changes between like cases by 0.08 eV (23%). The other methods' errors in the energies were 9% in rev-vdW-DF2, 17% in RPBE-D3, 24% in HSE06-D3 and 19% in ωB97M-V. In 76 adsorptions of molecules on silicon and, less often, its oxide and nitride, mostly weak ones, the mean differences from our values corrected to CCSD(T) were 8% (0.05 eV) for r²SCAN+rVV10, 10% for rev-vdW-DF2, 12% for ωB97M-V, 15% for RPBE-D3 and 17% for HSE06-D3. In 70 random cases, two searches that were at least as thorough as this one differed by over 0.05 eV in five (by up to 1.2 eV, or about 50%), and in a sixth only one of them found a minimum with the molecule whole. So a lower structure is missed in a few per cent or more. In 25 cases, 1.3 to 2 times the area moved the energy by 0.02 eV on average (1%), and 0.19 at most. In 27 cases on nine crystalline faces, a slab half as thick again moved it by 0.01 eV on average (1%) and 0.08 at most, but on rutile TiO₂(110) the thickness moved it by up to 0.3 eV (12%).", "notes": ["Binding on this face changes with the number of layers. On the bare slab, split water is bound about 0.1 eV (7%) more weakly than with five or six."], "adsorption_energy_eV": {"r²SCAN+rVV10": -1.75, "rev-vdW-DF2": -1.52, "RPBE-D3": -1.31, "HSE06-D3": -1.64, "ωB97M-V": -1.74}, "agreement": "The 5 functionals agree on the sign. They span 0.44 eV, or 25% of r²SCAN+rVV10's value.", "log10_of_the_desorption_rate_per_s": {"about": "Only an estimate, which takes the binding energy for the barrier. Its prefactor of 1e15 per second is assumed, and could be off by two or three powers of ten. Each 0.1 eV of error in the energy is about another, and r²SCAN+rVV10 mostly binds too strongly, so the true rate is probably higher, and may lie outside the range. A reaction may come first.", "150 °C": {"r²SCAN+rVV10": -6, "range_over_the_functionals": [-6, -1]}, "300 °C": {"r²SCAN+rVV10": 0, "range_over_the_functionals": [0, 3]}}, "in_r²SCAN+rVV10": {"geometry": {"about": "A bond here is a distance within 0.4 Å of the sum of two covalent radii, or 0.3 Å with H.", "binding": "Its O is bonded to 1 Ge of the surface. It donates 1 hydrogen bond.", "bonds_to_the_surface": {"adsorbate O (which had bonds to 1 C and 1 H) to surface Ge (which had bonds to 5 O)": {"ang": [1.99], "bond_index_ICOBI": [0.43]}}, "hydrogen_bonds_ang": [{"adsorbate O–H···O": 1.64}], "height_of_its_lowest_O_over_the_outermost_O_ang": 0.65, "its_most_changed_bonds_free_and_adsorbed_ang": {"O–H": [[0.96, 1.02]], "C–O": [[1.42, 1.449]], "C–H": [[1.095, 1.088], [1.095, 1.093], [1.088, 1.086]]}, "angles_free_and_adsorbed_deg": {"at its bonded O": [[108.1], [110.8]]}, "largest_move_in_the_slab_but_for_H_ang": {"O": 0.17}, "shortest_distance_to_its_periodic_images_ang": 8.44}, "parts_of_the_energy_eV": {"straining_the_slab": 0.51, "straining_the_adsorbate": 0.13, "joining_the_two_in_those_shapes": -2.39}, "rVV10's_term_within_the_whole_eV": -0.26, "bader_charges_e": {"net_on_the_adsorbate's_atoms": 0.09, "at_its_closest_bonds_before_and_after": {"adsorbate O (which had bonds to 1 C and 1 H)": [-1.11, -1.18], "surface Ge (which had bonds to 5 O)": [2.53, 2.57]}}, "dipole_of_the_free_adsorbate_debye": 1.6, "shift_of_the_vacuum_level_on_adsorption_eV": -0.82, "vibrations": {"about": "Harmonic and unscaled. The slab is fixed but for atoms bonded to the adsorbate (unless 6.5 or more times as heavy as their partner), so some modes are partly the slab's. The zero-point change is with all of it fixed. The adsorbed list has only modes with over 12% of their kinetic energy on the adsorbate. Modes against the surface are rough, and those under 100 cm⁻¹ aren't listed.", "free_per_cm": [3829, 3113, 3035, 2982, 1507, 1494, 1472, 1373, 1172, 1082, 1041, 301], "adsorbed_per_cm": [3167, 3121, 3024, 2736, 1517, 1488, 1475, 1456, 1185, 1177, 1054, 978, 420, 290, 280, 263, 224, 197, 139], "change_of_zero_point_energy_on_adsorption_eV": 0.08}, "structure": {"about": "In Å, from the slab's nearest atom, with z along the outward normal.", "cell_ang": [[10.619, 0.0, 0.0], [3.333, 10.083, 0.0], [0.0, 0.0, 29.0]], "adsorbate": ["C 2.51 -1.94 1.60", "O 1.42 -2.10 0.66", "H 3.07 -1.02 1.39", "H 2.07 -1.89 2.59", "H 3.15 -2.81 1.51", "H 0.85 -1.26 0.62"], "nearest_atoms_of_the_slab": ["O 0.00 0.00 0.00", "Ge 1.72 -2.38 -1.29", "O -0.16 -2.31 -1.30", "O 2.25 -0.56 -1.30", "O 3.54 -4.89 0.01", "O 3.59 -2.47 -1.14", "Ge -1.26 -0.74 -1.11", "O 1.22 -4.19 -1.15", "Ge 1.10 0.96 -1.11", "Ge 4.08 -0.71 -1.48", "O 5.88 -3.25 0.02", "O 2.25 1.78 0.01", "Ge 4.71 -4.07 -1.07", "O -2.40 -1.57 0.01", "O -0.11 0.16 -2.42", "Ge -0.60 -4.09 -1.47", "O 4.56 1.06 -1.17", "O 5.91 -0.81 -1.13", "O 1.75 -2.42 -3.19"]}}, "orbital_levels_from_the_vacuum_eV": {"about": "A thin slab's edges differ from a thick crystal's, and may be those of either face. An empty level within 1.2 eV of the vacuum is left out.", "r²SCAN+rVV10": {"clean_slab_over_the_whole_zone": {"highest_filled": -8.26, "lowest_empty": -5.97}, "free_adsorbate": {"highest_filled": -6.6}, "with_the_adsorbate_on_the_mesh": {"highest_filled": -7.47, "lowest_empty": -5.13, "shares_of_those_on_the_adsorbate": [0.0, 0.01]}}, "HSE06": {"clean_slab_over_the_whole_zone": {"highest_filled": -9.12, "lowest_empty": -5.63}, "free_adsorbate": {"highest_filled": -7.58}, "with_the_adsorbate_on_the_mesh": {"highest_filled": -8.35, "lowest_empty": -4.78, "shares_of_those_on_the_adsorbate": [0.0, 0.01]}}}, "runs_below": "They are those on the slab with its adsorbate, and any that ran out of memory. The references' had like inputs, and are left out with their warnings. The first steps were stopped after six on purpose, which the DFT code can call a failure.", "run_times": ["search for poses with the learned potential PET-MAD-S 1.6.0 and D3 (150 atoms): 1,664 s on 16 vCPUs (AMD EPYC).", "r²SCAN+rVV10 first steps from several poses in the DFT code (150 atoms): 313 s on 8 vCPUs (AMD EPYC).", "r²SCAN+rVV10 relaxation, 2 runs (150 atoms): 65 to 161 s each on 8 vCPUs (AMD EPYC, Intel Xeon).", "r²SCAN+rVV10 forces at displaced structures, for vibrations, in the DFT code (150 atoms): 1,246 s on 8 vCPUs (AMD EPYC).", "r²SCAN+rVV10 single point (150 atoms): 181 s on 8 vCPUs (AMD EPYC).", "rev-vdW-DF2 and RPBE single points (150 atoms): 42 s on 8 vCPUs (AMD EPYC).", "HSE06 single point (150 atoms): 1,161 s on 8 vCPUs (Intel Xeon).", "ωB97M-V single point (150 atoms): 2,661 s on 8 vCPUs (Intel Xeon)."]}